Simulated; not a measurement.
{"formula": "BaLaMnN4", "space_group": "P2_1/m", "property": "orbital make-up of the electronic states", "method": {"name": "r²SCAN, with Löwdin's projections of the states", "program": "our DFT code", "known_error": "In our tests on 61 crystals, our DFT code and VASP agreed within 0.05 eV on a centre and 1 point on a share nine times in ten, but another choice of orbitals often changes a share by 10 to 60% of itself, and typically moves a centre by 0.1 eV, or by 0.3 for an early metal's d and 0.7 for a metal's p."}, "notes": ["Our DFT code projects the states on free atoms' orbitals, made orthogonal by Löwdin's method, and our own script averages over energy, so counts and shares are approximate.", "A shell's centre is the mean energy of the middle 80% of its filled states, over all its element's atoms, and its marks are the means around their 10% and 90% points. Its count includes its share of the bonds, so a formally empty shell has one too.", "What a shell has below the lowest energy that is counted, as in the 2s bands of N, O and F, is left out, so its count can be short.", "Energies are from the valence-band top, and states are counted down to −12 eV, or −17 for Ba 5p. A shell may have gaps between its marks, so its centre is a mean and needn't be a level. Weight in a distant band can pull a mark far out, and the centre too.", "The shares of the highest filled and the lowest empty state are means over any states that are degenerate with them. Those within 0.3 eV can differ, since a flatter band nearby can outweigh that state.", "The rest of the states lies in shells that aren't named, such as most elements' outer s, or in no orbital, as between the atoms. Most metals' empty p shells aren't projected on, so their neighbours' counts and shares take in part of that weight.", "The empty d shell of Ba is projected on for the shares, and not for the counts.", "The d shells of Ba and La are wide enough to take in part of the neighbours' states, so their weight in the filled states can be too high.", "The f shell of La is empty in the free atom, so its count is mixed in from other states, and its weight in the filled states depends much on the projection.", "These states are calculated without spin–orbit coupling, which would split Ba 5p.", "The remaining notes are on the crystal's structure and ground state.", "The gap in r²SCAN is typically 20 to 30% too narrow, by our tests."], "values": {"filled_shells": {"Ba 5p": {"electrons_per_atom": 5.9, "centre_eV": -11.66, "lower_mark_eV": -13.0, "upper_mark_eV": -10.9}, "La 5d": {"electrons_per_atom": 1.4, "centre_eV": -2.36, "lower_mark_eV": -4.2, "upper_mark_eV": -0.7}, "La 4f": {"electrons_per_atom": 0.2, "centre_eV": -1.26, "lower_mark_eV": -3.5, "upper_mark_eV": -0.2}, "Mn 3d": {"electrons_per_atom": 5.0, "centre_eV": -3.81, "lower_mark_eV": -4.3, "upper_mark_eV": -3.2}, "N 2p": {"electrons_per_atom": 4.0, "centre_eV": -2.1, "lower_mark_eV": -4.0, "upper_mark_eV": -0.4}}, "shares_within_0.3_eV_of_the_valence_band_top_percent": {"N 2p": 87, "La 5d": 3, "Ba 5d": 3, "La 4f": 3, "Mn 3d": 1, "the rest": 3}, "shares_within_0.3_eV_of_the_conduction_band_bottom_percent": {"Mn 3d": 46, "N 2p": 30, "Ba 5d": 8, "La 5d": 8, "La 4f": 2, "the rest": 6}, "shares_of_the_highest_filled_state_percent": {"N 2p": 88, "La 5d": 3, "La 4f": 3, "Ba 5d": 2, "Mn 3d": 1, "the rest": 4}, "shares_of_the_lowest_empty_state_percent": {"Mn 3d": 45, "N 2p": 30, "Ba 5d": 13, "La 5d": 5, "La 4f": 1, "the rest": 6}}, "structure": {"cell": {"a": 5.916, "b": 5.553, "c": 7.51, "beta": 106.76}, "sites": [["Ba", "2e", 0.2199, 0.25, 0.4321], ["La", "2e", 0.2641, 0.25, 0.9512], ["Mn", "2e", 0.7188, 0.25, 0.8118], ["N", "2e", 0.8818, 0.25, 0.0351], ["N", "2e", 0.9044, 0.25, 0.6779], ["N", "4f", 0.4576, 0.5085, 0.2276]], "relaxed_in": "r²SCAN", "starting_structure": "a calculated one from the Alexandria database"}, "ground_state": {"method": "r²SCAN", "program": "our DFT code", "energy_above_hull_meV_per_atom": 36, "magnetic_order": "none"}, "notes_on_the_results": {"notes": ["The highest energy at which Ba 5p holds most of the states is −11.10 eV, and the next band begins 6.65 eV above that."]}, "run_times": {"this_property": ["Our DFT code, r²SCAN single point with density of states, 2 runs (14 atoms, 100 k-points, 800-point k-mesh for the density of states): 34 to 38 s each on 16 vCPUs (AMD EPYC).", "Of these, the runs added for the analysis of the shells (methods run: r²SCAN) used 10 vCPU-minutes.", "Of these, the runs added for the analysis of the band edges (methods run: r²SCAN) used 9.1 vCPU-minutes.", "A calculation may also rest on runs that weren't added for it."]}}